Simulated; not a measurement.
{"formula": "CaGa2Al2", "space_group": "I4/mmm", "property": "shifts of the vibrations at Γ with pressure", "method": {"name": "harmonic modes at Γ, from force constants by perturbation theory in r²SCAN, in cells with 2% less and more volume, with the shape and atoms relaxed", "program": "The DFT code, with our own scripts for the modes and their slopes", "known_error": "In our only test on a metal, Sb, the slope was nearly twice the measured one, while in 14 insulators without moments, half of 62 measured slopes, all under 10 cm⁻¹ per GPa, were met within 0.4."}, "notes": ["A Grüneisen parameter is −d ln ν/d ln V, and a slope is that times the frequency over the bulk modulus, both at zero pressure and 0 K.", "Under 50 cm⁻¹ neither a Grüneisen parameter nor a slope counts as a value, since a small error in the forces can change them much.", "In our tests, two codes' Grüneisen parameters differed by up to 0.15 for lines above 170 cm⁻¹, and mostly by up to 0.4 for those from 90 to 150, and none under 90 was compared. For a line near 90 cm⁻¹ that pressure softens fast, they were −5.9 and −4.4.", "In our tests on 20 non-magnetic metals in r²SCAN, 1.5 times the k-points along each axis changed the highest line's Grüneisen parameter by 3% or less in 18, and by 10 and 14% in the other two.", "The k-points can move a metal's low modes far: in our tests a denser mesh raised one by half in one metal, and made a large imaginary one real in another."], "caution": "Some of these results are doubtful; see the notes after them.", "structure": {"cell": {"a": 4.238, "c": 10.969}, "sites": [["Ca", "2a", 0, 0, 0], ["Ga", "4e", 0, 0, 0.3874], ["Al", "4d", 0, 0.5, 0.25]], "relaxed_in": "r²SCAN", "starting_structure": "a measured one from the Crystallography Open Database"}, "values": {"highest_mode_slope_cm-1_per_GPa": 5.4, "highest_mode_gruneisen_parameter": 1.18, "least_gruneisen_parameter_of_modes_from_50_cm-1": 1.18, "modes": [{"frequency_cm-1": 46, "symmetry": "Eg", "allowed_in": "Raman", "gruneisen_parameter": null, "slope_cm-1_per_GPa": null, "kinetic_energy_and_motion": "Ga 85%, Al 15%"}, {"frequency_cm-1": 140, "symmetry": "A2u", "allowed_in": "infrared", "gruneisen_parameter": 2.0, "slope_cm-1_per_GPa": 4.2, "kinetic_energy_and_motion": "Ca 79%, Ga 21%"}, {"frequency_cm-1": 153, "symmetry": "Eu", "allowed_in": "infrared", "gruneisen_parameter": 2.3, "slope_cm-1_per_GPa": 5.4, "kinetic_energy_and_motion": "Ca 83%"}, {"frequency_cm-1": 235, "symmetry": "B1g", "allowed_in": "Raman", "gruneisen_parameter": 1.51, "slope_cm-1_per_GPa": 5.4, "kinetic_energy_and_motion": "Al 100%"}, {"frequency_cm-1": 237, "symmetry": "Eu", "allowed_in": "infrared", "gruneisen_parameter": 1.49, "slope_cm-1_per_GPa": 5.3, "kinetic_energy_and_motion": "Al 70%, Ga 30%"}, {"frequency_cm-1": 243, "symmetry": "A1g", "allowed_in": "Raman", "gruneisen_parameter": 1.73, "slope_cm-1_per_GPa": 6.4, "kinetic_energy_and_motion": "Ga 100%"}, {"frequency_cm-1": 294, "symmetry": "Eg", "allowed_in": "Raman", "gruneisen_parameter": 1.57, "slope_cm-1_per_GPa": 7.0, "kinetic_energy_and_motion": "Al 85%, Ga 15%"}, {"frequency_cm-1": 300, "symmetry": "A2u", "allowed_in": "infrared", "gruneisen_parameter": 1.18, "slope_cm-1_per_GPa": 5.4, "kinetic_energy_and_motion": "Al 77%, Ga 19%"}], "bulk_modulus_GPa": 66, "percent_change_of_axes_for_1_percent_of_volume": {"a": 0.36, "c": 0.27}}, "ground_state": {"method": "r²SCAN", "program": "dft", "energy_above_hull_meV_per_atom": 0, "magnetic_order": "none"}, "notes_on_the_results": {"notes": ["If it's really a metal, free electrons largely hide the infrared lines.", "A separate calculation of its harmonic spectrum, by frozen waves, found no imaginary mode at its own wavevectors."]}, "run_times": {"this_property": ["r²SCAN relaxation in a fixed cell, 5 runs (5 atoms, 864 k-points): from 9 s (1 step) to 14 s (3 steps) on 4 vCPUs (AMD EPYC), summing to 58 s.", "r²SCAN DFPT Γ-point phonons with their ground state, 3 runs (5 atoms, 864 k-points): 59 to 76 s each on 16 vCPUs (AMD EPYC), summing to 3.2 min.", "Together these used 56 vCPU-minutes."]}}